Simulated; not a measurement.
{"formula": "TiV2Ni9", "space_group": "P4/mmm", "property": "magnetic ground state among collinear orders", "method": {"name": "r²SCAN", "program": "dft", "known_error": "On metals of V to Ni other than oxides and halides in our tests, it told rightly whether a magnet has a net moment or is an antiferromagnet in 82 of 96, made strong magnets' net moments 14% too large on average, and gave moments to 13 of 22 that have no magnetic order. Its competing phases and elements may have used any of our builds. Put on one zero, their energies agreed within 0.13 meV per atom in nine of ten, but about one magnetic run in fifty ended in another state."}, "notes": ["The moments are spins alone, and a site's is that within a sphere whose radius is about 0.4 of its atom's shortest bond.", "Plain r²SCAN's moments in the antiferromagnetic metals that we tested were about right where the measured ones are large, but 1 to 2 μB too high where those are about 2 μB or less. Plain r²SCAN also gives moments, small or large, to many metals that have no magnetic order."], "caution": "Some of these results are doubtful; see the notes after them.", "values": {"magnetic_order": "antiferromagnetic", "kind_of_order_is_decided_in_this_method": true, "net_moment_μB_per_formula_unit": 0.0, "site_moments_μB": {"V": [1.13, -1.13]}, "list_of_orders": [{"order": "the ground state's order (spins opposed in all of the V–V pairs at 3.50 Å, all at 3.54 Å, none at 7.09 Å and all at 7.14 Å)", "energy_meV_per_magnetic_atom": -16.3}, {"order": "spins opposed in all of the V–V pairs at 3.50 Å, all at 3.54 Å, none at 7.09 Å and none at 7.14 Å", "energy_meV_per_magnetic_atom": -15.4}, {"order": "parallel spins", "energy_meV_per_magnetic_atom": 0}, {"order": "spins opposed in none of the V–V pairs at 3.50 Å, none at 3.54 Å, none at 7.09 Å and all at 7.14 Å", "energy_meV_per_magnetic_atom": 4.2}]}, "structure": {"cell": {"a": 3.545, "c": 10.639}, "sites": [["Ti", "1a", 0, 0, 0], ["V", "2g", 0, 0, 0.3353], ["Ni", "1c", 0.5, 0.5, 0], ["Ni", "2e", 0, 0.5, 0.5], ["Ni", "2h", 0.5, 0.5, 0.3341], ["Ni", "4i", 0, 0.5, 0.1691]], "relaxed_in": "r²SCAN", "starting_structure": "a calculated one from the Alexandria database"}, "ground_state": {"method": "r²SCAN", "program": "dft", "energy_above_hull_meV_per_atom": 55}, "notes_on_the_results": {"notes": ["By their coarse meshes of k-points, the list's energies can be several meV off.", "Spins are opposed in all of the V–V pairs at 3.50 Å and in all at 3.54 Å.", "This is the lowest state found from 13 collinear starts. The list's distances and energies, per V, are from rougher runs with fewer k-points, on the structure relaxed from parallel spins. With the full k-points, and relaxed only where that promised a gain, this state lies 17.9 meV per V below parallel spins. Relaxing this order promised next to no gain, so its structure is the one to which the parallel start relaxed. The list leaves out further states, from +39 up."]}}